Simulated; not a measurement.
{"material": "amorphous Zn₅₂In₂₉Si₁₉ oxide", "nominal_atomic_percent": {"In": 12.42, "O": 57.17, "Si": 8.14, "Zn": 22.27}, "how_its_cells_were_made": "The learned potential PET-MAD-S 1.6 cooled 6 melts of about 98 atoms (starting temperature 3500 to 3900 K) at 78 to 85 K/ps, with its pressure corrected to DFT's, to 45% of their starting temperature, and then to 300 K in a few ps. VASP, in r²SCAN+rVV10 without spin, then relaxed each glass's atoms and volume at 0 K. Springs kept the hot anions from pairing. So fast a quench leaves more disorder than a real glass has, and the composition may really crystallise or unmix.", "cell": "Number 1 of 6. One cell's values scatter about the glass's.", "atoms_in_the_cell": {"In": 12, "O": 56, "Si": 8, "Zn": 22}, "structure": {"method": "A learned potential's quench, last relaxed in r²SCAN+rVV10 by our DFT code.", "cubic_cell_side_angstrom": 10.653, "positions_angstrom": {"In": [[2.88, 2.61, 2.13], [0.13, 4.65, 2.3], [7.99, 6.87, 4.49], [1.61, 10.19, 7.65], [5.98, 1.46, 3.16], [7.22, 5.24, 0.3], [6.48, 9.96, 9.24], [6.25, 8.45, 2.44], [8.95, 9.27, 0.84], [4.91, 6.54, 5.48], [1.79, 6.09, 7.83], [1.45, 8.71, 0.05]], "O": [[6.93, 2.75, 6.95], [5.76, 1.4, 9.14], [10.17, 3.11, 5.58], [10.06, 8.09, 10.14], [4.53, 0.28, 5.76], [9.83, 8.4, 4.85], [5.76, 6.66, 1.48], [3.54, 4.64, 1.4], [3.72, 8.36, 3.11], [10.47, 8.92, 7.38], [9.05, 5.14, 3.79], [7.12, 8.97, 7.35], [1.09, 4.53, 0.44], [8.47, 3.49, 9.98], [3.89, 2.03, 0.26], [3.38, 9.4, 0.75], [8.46, 5.97, 6.35], [4.84, 7.24, 9.35], [10.58, 5.78, 8.93], [2.96, 5.13, 9.36], [1.34, 1.19, 5.92], [0.31, 9.28, 1.78], [0.63, 6.64, 6.15], [5.21, 10.29, 2.44], [4.56, 9.6, 8.32], [3.66, 5.63, 4.13], [1.32, 1.85, 1.02], [9.34, 5.85, 0.76], [10.29, 0.82, 3.85], [6.94, 9.13, 0.4], [1.72, 9.13, 5.73], [6.21, 8.07, 4.63], [5.7, 3.92, 10.04], [2.16, 4.36, 6.7], [9.37, 0.62, 0.85], [8.37, 8.42, 2.8], [6.95, 4.39, 2.14], [1.48, 3.49, 3.44], [9.35, 0.69, 6.14], [0.84, 6.39, 3.17], [2.79, 1.25, 8.14], [1.01, 10.44, 9.62], [8.32, 0.43, 8.88], [7.46, 2.79, 4.07], [5.84, 5.7, 7.27], [9.27, 3.21, 2.21], [7.99, 6.53, 9.41], [2.43, 6.85, 0.71], [4.52, 2.85, 3.37], [2.32, 8.17, 8.75], [7.15, 0.16, 4.46], [2.7, 0.26, 3.01], [0.37, 2.39, 8.81], [3.66, 7.32, 6.93], [6.4, 5.37, 4.53], [6.43, 1.87, 1.02]], "Si": [[8.13, 3.92, 3.14], [3.93, 8.11, 8.32], [2.53, 5.23, 0.3], [9.55, 6.56, 9.94], [3.65, 9.79, 2.32], [0.36, 8.24, 5.99], [10.5, 1.56, 5.3], [5.4, 2.34, 10.49]], "Zn": [[6.98, 4.47, 6.2], [2.67, 6.79, 2.93], [8.91, 10.09, 4.16], [0.39, 0.66, 2.09], [6.01, 9.7, 5.69], [4.84, 5.21, 8.81], [8.34, 2.21, 0.83], [2.34, 4.37, 4.82], [8.86, 9.93, 7.41], [10.5, 7.92, 3.0], [1.62, 2.67, 7.36], [10.4, 3.92, 9.73], [5.11, 4.75, 2.93], [7.67, 2.36, 8.62], [4.57, 0.96, 7.55], [7.34, 6.99, 7.65], [2.18, 1.46, 10.01], [10.07, 5.0, 5.76], [10.08, 0.94, 9.68], [4.34, 7.54, 0.53], [2.77, 0.08, 4.94], [7.72, 1.67, 5.66]]}}, "density": {"method": "The volume that VASP's r²SCAN+rVV10 gave after the learned potential's quench.", "known_error": "It was 4% from the measured density (root mean square) in 45 oxide glasses and dense films.", "g_per_cm3": 5.41}, "thermal_conductivity": {"method": "Calculated by the harmonic theory of Allen and Feldman, in r²SCAN+rVV10 without spin, by our plane-wave PAW DFT code. That relaxed the cell's atoms again at its volume, to 0.003 eV/Å, and found its force constants by perturbation theory, at 500 eV and Γ. They were interpolated to 4×4×4 wavevectors, with the long-ranged forces of the Born charges. A mode's diffusivity sums its couplings to the others by the heat flux, and we gave that sum's delta function a Gaussian's standard deviation of 1.1 meV, which is four spacings of the lower half of the modes. The modes have Bose–Einstein statistics, and the structure is frozen at every temperature. Anharmonicity, the long free paths of sound waves, any electrons' heat and a film's interfaces are left out.", "known_error": "It usually reads low, and it failed its check on films. For about 55 bulk oxide glasses at room temperature, it gave a median 0.8 of the measured value, and 0.65 to 1.1 for eight in ten. About a quarter of those were measured as diffusivities, which we multiplied by our own heat capacities. For 19 oxide and nitride films the median was 0.8 too, but that range was 0.5 to 1.6, and it predicted the changes between one laboratory's films no better than assuming none. In–Zn and In–Ga–Zn oxides read 0.45 to 0.75, and no oxide of Hf or Zr could be checked. Other temperatures are nearly unchecked, and the cold values can be much lower still, as Si₃N₄'s was at 100 K.", "at_300_k_w_per_m_k": 0.662, "along_x_y_and_z_at_300_k_w_per_m_k": [0.661, 0.682, 0.644], "by_temperature_w_per_m_k": {"100 K": 0.404, "150 K": 0.513, "200 K": 0.582, "250 K": 0.629, "300 K": 0.662, "400 K": 0.703, "500 K": 0.726, "600 K": 0.74}}, "dielectric_response": {"method": "Perturbation theory in r²SCAN+rVV10 by our DFT code, on a shifted 2×2×2 mesh, with the ions' part from the harmonic modes at Γ. One soft mode can dominate that part in a cell.", "known_error": "These weren't themselves checked against measurements. In 356 oxide cells both constants were a median 2% above those of a method in VASP, whose static constant erred by about 25% against measured oxides. That one was 1.6 to 1.8 times too high for five of nine films with much La or Zr, and only 0.4 to 0.6 of the four highest measured constants, those of Nb₂O₅, SrTa₂O₆, LaLuO₃ and a bismuth borate.", "electronic_dielectric_constant": 3.8, "static_dielectric_constant": 12.3, "mean_born_charges_e": {"In": 3.23, "O": -1.97, "Si": 3.17, "Zn": 2.1}}, "run_times": ["r²SCAN+rVV10 relaxation, perturbation theory with a field and Allen–Feldman sums in our DFT code (98 atoms): 489 s on 16 vCPUs (AMD EPYC)."]}